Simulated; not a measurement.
{"formula": "W3MoSe4S4", "space_group": "P-6m2", "property": "Raman spectrum", "method": {"name": "harmonic modes at Γ, from force constants by displacements in r²SCAN+rVV10, and Born charges and Raman tensors by perturbation theory in r²SCAN, with Placzek's formula for a powder's areas at 532 nm and 300 K, off resonance", "program": "The DFT code, with our own scripts for the modes, their symmetries and their areas", "known_error": "In our tests on 40 insulators, half of 110 measured Raman lines were met within 1.4%, and nine in ten within 7%; the line of largest area was the one that is measured strongest in 8 of 10 crystals (whose spectra we took from memory), and no efficiency was set against a measured one."}, "notes": ["Strongest means of largest area. Widths aren't calculated, and a narrow line may stand taller.", "Only a few kinds of bond are examined in naming a mode's motion, so it may also stretch others.", "Polar modes are given at their transverse frequencies, with only the Raman area that is scattered within about 15 cm⁻¹ of those. Their longitudinal and oblique waves scatter at other frequencies, and are left out of the lines, the total and the shares.", "Stability away from Γ wasn't calculated.", "The values leave out spin–orbit coupling.", "The remaining notes are on the crystal's structure and ground state.", "With spin–orbit coupling a gap in r²SCAN+rVV10 is usually too narrow, so it needn't be nearer the real one than the gap without."], "caution": "Some of these results are doubtful; see the notes after them.", "values": {"lines_allowed_by_symmetry": 16, "strongest_line_cm-1": 346, "strongest_line_percent_of_area": 32, "strongest_line_efficiency_1e-9_per_cm_per_sr": 1600, "total_efficiency_1e-9_per_cm_per_sr": 5000, "lines": [{"frequency_cm-1": 16, "symmetry": "E′", "area_percent_of_strongest": null, "kinetic_energy_and_motion": "Se 53%, W 30%, Mo 17%"}, {"frequency_cm-1": 18, "symmetry": "E″", "area_percent_of_strongest": null, "kinetic_energy_and_motion": "W 74%, S 26%"}, {"frequency_cm-1": 24, "symmetry": "E′", "area_percent_of_strongest": null, "kinetic_energy_and_motion": "W 48%, Se 27%"}, {"frequency_cm-1": 31, "symmetry": "A1′", "area_percent_of_strongest": null, "kinetic_energy_and_motion": "W 75%, S 25%"}, {"frequency_cm-1": 172, "symmetry": "E″", "area_percent_of_strongest": "<1", "kinetic_energy_and_motion": "Se 100%"}, {"frequency_cm-1": 177, "symmetry": "E″", "area_percent_of_strongest": "<1", "kinetic_energy_and_motion": "Se 100%"}, {"frequency_cm-1": 247, "symmetry": "A1′", "area_percent_of_strongest": 75, "kinetic_energy_and_motion": "Se 100%; stretches Mo–Se"}, {"frequency_cm-1": 252, "symmetry": "E′", "area_percent_of_strongest": 11, "kinetic_energy_and_motion": "Se 54%, W 46%"}, {"frequency_cm-1": 255, "symmetry": "A1′", "area_percent_of_strongest": 61, "kinetic_energy_and_motion": "Se 100%"}, {"frequency_cm-1": 290, "symmetry": "E′", "area_percent_of_strongest": "<1", "kinetic_energy_and_motion": "S 100%; stretches W–S"}, {"frequency_cm-1": 290, "symmetry": "E″", "area_percent_of_strongest": "<1", "kinetic_energy_and_motion": "S 100%; stretches W–S"}, {"frequency_cm-1": 293, "symmetry": "E′", "area_percent_of_strongest": 10, "kinetic_energy_and_motion": "Mo 62%, Se 38%; stretches Mo–Se"}, {"frequency_cm-1": 346, "symmetry": "E′", "area_percent_of_strongest": 100, "kinetic_energy_and_motion": "S 74%, W 26%; stretches W–S"}, {"frequency_cm-1": 346, "symmetry": "E″", "area_percent_of_strongest": "<1", "kinetic_energy_and_motion": "S 74%, W 26%; stretches W–S"}, {"frequency_cm-1": 420, "symmetry": "A1′", "area_percent_of_strongest": 58, "kinetic_energy_and_motion": "S 100%; stretches W–S"}, {"frequency_cm-1": 429, "symmetry": "A1′", "area_percent_of_strongest": "<1", "kinetic_energy_and_motion": "S 75%, W 25%; stretches W–S"}], "optical_modes_by_where_symmetry_allows_them": {"Raman": "5A1′ + 5E″", "infrared": "6A2″", "Raman and infrared": "6E′"}, "mean_electronic_permittivity": 11.57}, "structure": {"cell": {"a": 3.232, "c": 25.639}, "sites": [["W", "1a", 0, 0, 0], ["W", "2h", "1/3", "2/3", 0.2501], ["Mo", "1b", 0, 0, 0.5], ["Se", "2h", "1/3", "2/3", 0.0659], ["Se", "2h", "1/3", "2/3", 0.4344], ["S", "2g", 0, 0, 0.19], ["S", "2g", 0, 0, 0.3103]], "relaxed_in": "r²SCAN+rVV10", "starting_structure": "a calculated one from the Alexandria database"}, "ground_state": {"method": "r²SCAN+rVV10", "program": "dft", "energy_above_hull_meV_per_atom": 14, "magnetic_order": "none"}, "notes_on_the_results": {"notes": ["Its lines under 50 cm⁻¹ aren't counted among the strongest, in the shares or in the efficiencies. They lie close to the laser's own line, and their areas go nearly as the inverse square of an unsure frequency. As calculated, and in percent of the strongest line above 50 cm⁻¹, those areas are under 1 at 16, under 1 at 18, 17 at 24 and under 1 at 31 cm⁻¹.", "The line at 247 cm⁻¹ is 75% as strong as the strongest, so the calculation's error could make them change places.", "For the three strongest lines above 50 cm⁻¹, the sites with at least 15% of the kinetic energy are: S1 (37%), S2 (37%) and W2 (26%) in the E′ line at 346 cm⁻¹; Se2 (100%) in the A1′ line at 247 cm⁻¹; Se1 (100%) in the A1′ line at 255 cm⁻¹. An element's sites are numbered in the structure's order.", "With a least direct gap of only 0.99 eV in r²SCAN+rVV10, the Raman strengths are rough, and in our test a gap of 1.2 eV gave ZnO the wrong strongest line. They grow fast as a gap narrows, so any error in the gap shows in them, and a laser of 2.33 eV that is near the real gap, or above it, gives other strengths, by resonance.", "The lowest frequency is too near zero to tell whether the crystal would distort, since for such a vibration a real one under 20 cm⁻¹ can't be told from an imaginary one.", "The remaining notes are on the crystal's structure and ground state.", "The crystal's relaxation began in space group P3m1 with 12 atoms in the primitive cell, and ended within 0.03 Å of the higher symmetry of space group P-6m2.", "At its size, the gap in r²SCAN+rVV10 is typically 20 to 40% too narrow, by our tests, and can be under half the real one."]}, "run_times": {"this_property": ["r²SCAN+rVV10 finite-difference Γ-point phonons with their ground state (12 atoms, 200 k-points): 3.2 min on 16 vCPUs (Intel Xeon).", "r²SCAN DFPT permittivity and Born charges with their ground state (12 atoms, 200 k-points, further k-points of its own for the field's response): 44 s on 16 vCPUs (AMD EPYC).", "r²SCAN DFPT Raman tensors and χ⁽²⁾ with their ground state (12 atoms, 49 k-points, 392-point k-mesh for the density and further k-points of its own for the field's response): 8.0 min on 16 vCPUs (Intel Xeon).", "Together these used 3.2 vCPU-hours."]}}